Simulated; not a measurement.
{"formula": "ZnSe2O5", "space_group": "Pbcn", "property": "electronic permittivity and Born charges", "method": {"name": "HSE06 perturbation theory, with the ions held, on the structure from r²SCAN", "program": "dft", "known_error": "In our tests of HSE06 on 19 crystals without moments, the electronic permittivity was typically 2% from the measured one, and at worst 35% too low."}, "notes": ["Those differ slightly, which adds to the error of any difference between the runs, and can by itself fail a check.", "The indices and the reflectance, at normal incidence, hold well below the gap and above the vibrations, and the polarisability is by Clausius and Mossotti's relation. A single permittivity is a mean over directions, and the single index and the reflectance follow from the mean electronic permittivity. The principal indices are listed lowest first, and the birefringence is their spread.", "Tensors have x along a and y in the plane of a and b, and a Born tensor is that of the atom at its site's listed position, with a row for each direction of the field. An element's sites are numbered in the structure's order.", "The structure's stability wasn't tested in HSE06.", "The remaining notes are on the crystal's structure and ground state.", "The gap in r²SCAN is typically 20 to 30% too narrow, by our tests."], "caution": "Some of these results are doubtful; see the notes after them.", "values": {"electronic_permittivity": 3.64, "refractive_index": 1.91, "principal_refractive_indices": [1.891, 1.904, 1.931], "birefringence": 0.04, "reflectance_below_the_gap": 0.098, "electronic_polarisability_Å3_per_formula_unit": 12.0, "electronic_permittivity_tensor": [[3.73, 0, 0], [0, 3.63, 0], [0, 0, 3.58]], "born_charges_e": [{"site": "Zn", "mean": 2.7, "tensor": [[2.71, 0, 0.11], [0, 2.96, 0], [0.32, 0, 2.45]]}, {"site": "Se", "mean": 3.17, "tensor": [[3.31, -0.49, -1.24], [0.01, 3.14, 0.12], [-1.07, 0.03, 3.05]]}, {"site": "O1", "mean": -2.04, "tensor": [[-2.0, 0, 2.33], [0, -1.36, 0], [0.98, 0, -2.75]]}, {"site": "O2", "mean": -1.81, "tensor": [[-2.39, -0.87, 0.01], [-1.16, -1.77, 0.32], [-0.66, -0.15, -1.27]]}, {"site": "O3", "mean": -1.69, "tensor": [[-1.28, 0.19, -0.23], [0.39, -2.16, 1.01], [-0.26, 0.59, -1.63]]}]}, "structure": {"cell": {"a": 6.801, "b": 10.436, "c": 6.055}, "sites": [["Zn", "4c", 0, 0.0597, 0.25], ["Se", "8d", 0.1319, 0.3453, 0.0296], ["O", "4c", 0, 0.4309, 0.25], ["O", "8d", 0.1579, 0.0668, 0.5448], ["O", "8d", 0.1951, 0.2097, 0.1569]], "relaxed_in": "r²SCAN", "starting_structure": "a calculated one from the Materials Project"}, "ground_state": {"method": "r²SCAN", "program": "dft", "energy_above_hull_meV_per_atom": 0, "magnetic_order": "none"}, "notes_on_the_results": {"notes": ["The field's k-mesh was a little too coarse. So HSE06's response is corrected by two thirds of the change that r²SCAN shows from that mesh to a converged one, since HSE06's electronic permittivity changed by about that share in our tests. Uncorrected, the mean electronic permittivity is 3.61."]}, "run_times": {"this_property": ["HSE06 single point (32 atoms, 8 k-points): 25 s on 16 vCPUs (AMD EPYC).", "HSE06 DFPT permittivity and Born charges with their ground state (32 atoms, 8 k-points): 18 min on 16 vCPUs (AMD EPYC).", "r²SCAN DFPT permittivity and Born charges with their ground state (32 atoms, 8 k-points): 1.9 min on 16 vCPUs (AMD EPYC).", "r²SCAN DFPT permittivity and Born charges with their ground state (32 atoms, 24 k-points, further k-points of its own for the field's response): 30 s on 16 vCPUs (AMD EPYC).", "Together these used 5.6 vCPU-hours."]}}